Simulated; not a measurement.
{"formula": "Hf6Co5", "space_group": "Immm", "property": "magnetic ground state among collinear orders", "method": {"name": "r²SCAN", "program": "dft", "known_error": "On metals of V to Ni other than oxides and halides in our tests, it told rightly whether a magnet has a net moment or is an antiferromagnet in 82 of 96, made strong magnets' net moments 14% too large on average, and gave moments to 13 of 22 that have no magnetic order. Its competing phases and elements may have used any of our builds. Put on one zero, their energies agreed within 0.13 meV per atom in nine of ten, but about one magnetic run in fifty ended in another state."}, "notes": ["The moments are spins alone, and a site's is that within a sphere whose radius is about 0.4 of its atom's shortest bond.", "A label such as Hf1 counts that element's sites, in the structure's order.", "The values with spin–orbit coupling rest on a further run, with no atom moved and the spins started along c. All the others leave it out.", "The polarisation is averaged over about 0.1 eV.", "Moments that are too large can reverse the polarisation's sign, as they do in iron.", "r²SCAN puts the magnetic metals Cr, Fe and Co too low in energy beside many of their compounds, so one that has been made can seem unstable, most of all where that element is among its competing phases.", "In our tests r²SCAN made most magnetic metals' net moments too large, a few by over half. A weak moment can be several times too large, and even a large one may not be real."], "caution": "Some of these results are doubtful; see the notes after them.", "structure": {"cell": {"a": 4.431, "b": 6.283, "c": 13.275}, "sites": [["Hf", "4g", 0, 0.2562, 0], ["Hf", "8l", 0, 0.2459, 0.3366], ["Co", "2b", 0, 0.5, 0.5], ["Co", "4i", 0, 0, 0.1671], ["Co", "4j", 0.5, 0, 0.3276]], "relaxed_in": "r²SCAN", "starting_structure": "a calculated one from the Alexandria database"}, "values": {"magnetic_order": "ferromagnetic", "kind_of_order_is_decided_in_this_method": true, "net_moment_μB_per_formula_unit": 3.25, "magnetisation_T": 0.21, "site_moments_μB": {"Hf1": -0.21, "Hf2": -0.2, "Co1": 1.23, "Co2": 1.33, "Co3": 1.12}, "spin_polarisation_at_fermi_level_percent": 42, "with_spin_orbit": {"sizes_of_spin_moments_μB": {"Hf": 0.19, "Co": {"from": 1.11, "to": 1.33}}, "net_spin_moment_μB_per_formula_unit": 3.32}, "without_it_on_the_same_k_points": {"sizes_of_spin_moments_μB": {"Hf": 0.2, "Co": {"from": 1.11, "to": 1.33}}, "net_spin_moment_μB_per_formula_unit": 3.24}, "list_of_orders": [{"order": "parallel spins", "energy_meV_per_magnetic_atom": 0}, {"order": "spins opposed in all of the Co2–Co3 pairs at 3.07 Å, none of the Co1–Co2 pairs at 3.14 Å, none of the Co2–Co3 pairs at 3.14 Å and all of the Co1–Co3 pairs at 4.35 Å", "energy_meV_per_magnetic_atom": 28}, {"order": "spins opposed in 1/4 of the Co2–Co3 pairs at 3.07 Å, 1/4 of the Co1–Co2 pairs at 3.14 Å, none of the Co2–Co3 pairs at 3.14 Å and half of the Co1–Co3 pairs at 4.35 Å", "energy_meV_per_magnetic_atom": 30}]}, "ground_state": {"method": "r²SCAN", "program": "dft", "energy_above_hull_meV_per_atom": 98}, "notes_on_the_results": {"notes": ["By their coarse meshes of k-points, the list's energies can be several meV off.", "This is the lowest state found from 24 collinear starts. The list's distances and energies, per Co, are from rougher runs with fewer k-points, on the structure relaxed from parallel spins. With the two compared states relaxed and with the full k-points, the best other state lies 24 meV per Co higher. The list leaves out further states, from +38 up."]}}